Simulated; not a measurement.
{"formula": "RaCl4", "space_group": "C2/m", "property": "refractive index and optical absorption", "method": {"name": "r²SCAN+rVV10 by independent particles, moved to HSE06's gap, without excitons, local fields, phonons or spin–orbit coupling", "program": "dft", "known_error": "In our tests on 54 crystals with direct gaps over 1.2 eV, it missed the refractive index measured below the gap by 3% on average, while Abbe numbers were about a quarter too high, and absorption near the edge was often only half the measured."}, "notes": ["Local fields, which are strong in a molecule or a molecular ion, would lower the index most along its bonds, and can halve the birefringence.", "The onsets share the error of HSE06's gap. In our tests on 150 semiconductors to which it gave 1 to 4 eV, HSE06 missed the measured gap by 0.3 eV on average, and was up to about 1 eV too narrow in ionic ones.", "Coordinates of k are in the reciprocal axes of the conventional cell.", "The remaining notes are on the crystal's structure and ground state.", "Nearly all the compounds of Ra from which the hull is built are copies of like elements' compounds, so a missing competing phase is likelier than usual.", "The gap of a halide in r²SCAN+rVV10 is typically 25 to 35% too narrow, by our tests."], "values": {"refractive_index_at_long_wavelengths": 1.99, "electronic_permittivity": 4.1, "refractive_index_at_589_nm": 2.08, "refractive_index_at_589_nm_by_polarisation": {"at 60° from c": 1.72, "along b": 1.76, "at 27° from a": 2.75}, "birefringence_at_long_wavelengths": 0.827, "birefringence_at_589_nm": 1.031, "abbe_number": 14, "onset_of_direct_absorption_at_1_per_μm_eV": 3.9, "onset_above_band_gap_eV": 0.09, "onset_of_direct_absorption_at_10_per_μm_eV": 3.96, "direct_absorption_at_589_nm_per_μm": 0, "efficiency_of_an_ideal_solar_cell_0.5_μm_thick_by_direct_absorption_percent": 0.1}, "structure": {"cell": {"a": 8.99, "b": 5.302, "c": 6.902, "beta": 122.57}, "sites": [["Ra", "2a", 0, 0, 0], ["Cl", "4i", 0.2553, 0, 0.8125], ["Cl", "4i", 0.426, 0, 0.5767]], "relaxed_in": "r²SCAN+rVV10", "starting_structure": "a guess, made by putting other elements into another crystal's structure, with its cell estimated from like compounds, by learned potentials and a fit to DFT's volumes"}, "ground_state": {"method": "r²SCAN+rVV10", "program": "dft", "energy_above_hull_meV_per_atom": 30, "magnetic_order": "none"}, "notes_on_the_results": {"notes": ["Every transition is moved up by 0.96 eV, which makes the least direct gap 3.90 eV, as in HSE06. The band gap in HSE06 is 3.82 eV, and without phonons nothing is absorbed between the two.", "The transition across r²SCAN+rVV10's least direct gap, at the zone-boundary point k = (0.5, 0.5, 0), is allowed: its Kane energy 2|p|²/m is 1.15 eV, as a mean over polarisations.", "Some polarisation reaches 1 per μm at 3.90 eV, and at 4.06 eV all of them do, a spread of 0.15 eV. The first polarisation lies at 27° from c and the last at 61° from c, 88° apart.", "Up to 11 eV, the mean ε₂, smoothed by 0.1 eV, has peaks of 13 at 4.1 eV and 4.7 at 9.3 eV.", "The mean indices, the absorption, its onsets and the efficiency are from n and k averaged over the three principal polarisations, whose permittivities are the eigenvalues of the complex tensor. The electronic permittivity is the mean of those eigenvalues in the static limit, and so needn't be the mean index squared.", "At photon energies where a polarisation has a negative ε₁ and an ε₂ under 0.05, it reflects light and hardly absorbs it, so its k counts as zero in the absorption, the onsets and the efficiency.", "The remaining notes are on the crystal's structure and ground state.", "The crystal's relaxation began in space group P-1 with 10 atoms in the primitive cell, and ended within 0.03 Å of the higher symmetry of space group C2/m."]}, "run_times": {"this_property": ["HSE06 single point with band energies (5 atoms, 60 k-points, bands at 12 k-points): 29 s on 16 vCPUs (Intel Xeon).", "r²SCAN+rVV10 single point with independent-particle optics, 2 runs (5 atoms, 120 k-points): 27 s (1 k-point for the optics, 17 empty bands) and 4.2 min (31 empty bands, k·p interpolation between the k-points) on 4 vCPUs (Intel Xeon).", "Together these used 27 vCPU-minutes."]}}